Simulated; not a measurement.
{"formula": "Ca2Mg5Si8O22(OH)2", "space_group": "C2/m", "property": "the electronic and static permittivities, Born charges and optical vibrations at Γ", "method": {"name": "the dielectric response, starting from the crystal as relaxed in revPBE+D3", "program": "our DFT code", "run_in": "revPBE+D3", "as_run": ["Our DFT code calculated the response to a field and the vibrations at Γ by perturbation theory in revPBE+D3, for the relaxed crystal."], "by_quantity": ["birefringence: revPBE+D3, of the electrons alone, at long wavelengths; in size", "refractive index: revPBE+D3, of the electrons alone, at long wavelengths"], "in_general": "Perturbation theory gives the electronic permittivity and, except in most magnets, the Born charges. Where it can't take the ground state's functional, another stands in. Harmonic vibrations give the ions' part. Against measurements, r²SCAN's electronic permittivity was typically 5% off (HSE06's 2%), at worst 31% high or 66% low, and the top frequency 3%. Across 120 crystals, r²SCAN's static permittivity was typically 4% off below 20, and 21% above. Our DFT code gives the electrons' response and force constants. A repeat uses VASP. Our own scripts take slopes where runs give only forces or Berry phases, impose symmetry and sum rules, find the modes, and apply Gonze and Lee's formulas."}, "notes": ["Our DFT code calculated the response to a field and the vibrations at Γ by perturbation theory in revPBE+D3, for the relaxed crystal."], "structure": {"cell": {"a": 9.84, "b": 18.08, "c": 5.287, "beta": 104.98}, "sites": [["Ca", "4g", 0, 0.2776, 0], ["Mg", "2c", 0, 0, 0.5], ["Mg", "4g", 0, 0.0872, 0], ["Mg", "4h", 0, 0.1761, 0.5], ["H", "4i", 0.2138, 0, 0.2693], ["Si", "8j", 0.2111, 0.3286, 0.6941], ["Si", "8j", 0.2178, 0.4161, 0.2011], ["O", "4i", 0.1123, 0, 0.2172], ["O", "4i", 0.3423, 0, 0.7839], ["O", "8j", 0.1123, 0.0857, 0.7181], ["O", "8j", 0.118, 0.1711, 0.2246], ["O", "8j", 0.1356, 0.251, 0.7127], ["O", "8j", 0.1503, 0.3632, 0.3924], ["O", "8j", 0.1534, 0.3841, 0.9019]], "relaxed_in": "revPBE+D3", "starting_structure": "a measured one from the Crystallography Open Database"}, "values": {"electronic_permittivity": 2.76, "static_permittivity": 6.9, "refractive_index": 1.662, "birefringence": 0.036, "lowest_optical_vibration_at_Γ_in_cm⁻¹": 88, "highest_vibration_at_Γ_without_the_longitudinal_shift_in_cm⁻¹": 3771, "highest_vibration_at_Γ_with_the_longitudinal_shift_in_cm⁻¹": 3772}, "notes_on_the_results": {"notes": ["Electronic permittivity ε∞, with the ions held: 2.77 along b, and from 2.70 to 2.82 in the plane of a and c, with a mean of 2.76. Well below the gap and above the vibrations, the mean gives a refractive index of 1.662, and the birefringence is 0.036.", "Born charges in e, as means over directions, with their range over an element's sites: Ca +2.44, Mg +2.04 to +2.11, H +0.37, Si +3.10 to +3.23, O −1.79 to −1.37.", "Static permittivity, with the ions free and the cell held: 6.65 along b, and from 6.47 to 7.55 in the plane of a and c, with a mean of 6.89. Of the 4.13 that the ions add to the mean, 0.61 comes from the vibration at 139 cm⁻¹ (kinetic energy 75% Ca and 16% O), 0.49 from that at 439 cm⁻¹ (70% O, 18% Mg and 11% Si) and 0.46 from that at 445 cm⁻¹ (67% O, 19% Si and 14% Mg). The polar vibrations' mean frequency, weighted by what each adds and taken over inverse squares, is 266 cm⁻¹.", "Optical vibrations at Γ, without the longitudinal shift, run from 88 to 3771 cm⁻¹, and number 120. The lowest one's kinetic energy is 47% O, 32% Si and 19% Ca, and the highest one's 94% H. With the field that a long polar wave brings, the highest frequency in any direction is 3772 cm⁻¹."]}, "run_times": {"this_calculation": ["Our DFT code, revPBE+D3 DFPT Γ-point phonons, permittivity and Born charges with their ground state (41 atoms, 24 k-points, further k-points of its own for the field's response): 3.2 min on 16 vCPUs (Intel Xeon)."]}}